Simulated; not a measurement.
{"formula": "Cu2ZnGeS4", "space_group": "Pmn2_1", "property": "second-order optical susceptibility", "method": {"name": "r²SCAN perturbation theory to third order, for the electrons at low frequency with the ions held", "program": "The DFT code, with our own scripts for the figures over directions", "known_error": "In our tests on CdTe, ZnGeP₂, GaAs and ZnO, whose gaps in r²SCAN are under 1.5 eV, the largest entries were 1.2, 1.2, 1.35 and 3.2 times those measured with infrared light (ZnO's by Zu et al., arXiv:2304.14532), and a smaller entry was far rougher."}, "notes": ["The response has local fields but no excitons, and keeps r²SCAN's own gap, which is about 0.9 eV on its k-mesh, though a mesh can miss the band edges.", "d is half of χ⁽²⁾, in Voigt's notation with x, y and z along a, b and c. Symmetry, and Kleinman's at low frequency, gives the entries that aren't listed, and all change sign in the inverted crystal.", "A powder's d is Kurtz and Perry's root mean square over orientations, which ignores phase matching. The largest d is a size, without its sign.", "Copper's filled 3d levels lie too high in r²SCAN, which often makes the gap far too narrow, so the electrons' response may be several times too large.", "The remaining notes are on the crystal's structure and ground state.", "A real form can lie above another if it is made at high pressure or temperature. DFT can also misrank two forms, as r²SCAN puts rutile above anatase, and hcp Co above bcc.", "r²SCAN puts Cu's and Ag's filled d levels too high, so such a compound's gap is typically 0.6 to 1.1 eV too narrow, and can close."], "caution": "The crystal's structure or ground state is in some doubt; see the notes after the results.", "values": {"powder_d_pm_per_V": 21.9, "largest_d_with_pump_and_harmonic_polarised_alike_pm_per_V": 51.8, "light_polarised_for_that_d": "along c", "d_pm_per_V": {"d33": 51.8, "d32": -12.7, "d31": 1.09}, "refractive_indices_for_light_polarised": {"along a": 2.692, "along b": 2.799, "along c": 2.837}, "miller_ratio_pm_per_V": 0.072}, "measured": ["Measured on Cu2ZnGeS4 (phase not stated): refractive index 2.65 (at 886 nm, at photon energy 1.4 eV).", "Measured on Cu2ZnGeS4 (I-4): refractive index 2.65 (at 886 nm, variable-angle spectroscopic ellipsometry)."], "structure": {"cell": {"a": 7.414, "b": 6.482, "c": 6.17}, "sites": [["Cu", "4b", 0.2492, 0.17, 0], ["Zn", "2a", 0, 0.3437, 0.4924], ["Ge", "2a", 0, 0.6672, 0.9924], ["S", "2a", 0, 0.341, 0.8723], ["S", "2a", 0, 0.678, 0.3571], ["S", "4b", 0.2441, 0.8379, 0.8686]], "relaxed_in": "r²SCAN", "starting_structure": "a calculated one from the Materials Project"}, "ground_state": {"method": "r²SCAN", "program": "dft", "energy_above_hull_meV_per_atom": 6, "magnetic_order": "none"}, "notes_on_the_results": {"notes": ["Miller's ratio is the powder's d over the cube of the mean linear susceptibility. The run bounds its own numerical error at 0.17 pm/V in an entry of d.", "The remaining notes are on the crystal's structure and ground state.", "The crystal lies 6 meV per atom above another structure of this formula, one from our own calculations in space group I-4."]}, "run_times": {"this_property": ["r²SCAN DFPT Raman tensors and χ⁽²⁾ with their ground state (16 atoms, 48 k-points, 504-point k-mesh for the density and further k-points of its own for the field's response): 24 min on 16 vCPUs (AMD EPYC)."]}}